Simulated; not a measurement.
{"formula": "Ag2CuUCl8", "space_group": "P2/m", "property": "magnetic ground state among collinear orders", "method": {"name": "r²SCAN+rVV10", "program": "dft", "known_error": "On compounds of Ce, Yb and the actinides in our tests, it told rightly whether a magnet has a net moment or is an antiferromagnet in 29 of 41, and gave moments to 30 of 43 that have no magnetic order. Its competing phases and elements may have used any of our builds. Put on one zero, their energies agreed within 0.13 meV per atom in nine of ten, but about one magnetic run in fifty ended in another state."}, "notes": ["The moments are spins alone, and a site's is that within a sphere whose radius is about 0.4 of its atom's shortest bond.", "A label such as Cl1 counts that element's sites, in the structure's order.", "The values with spin–orbit coupling rest on a further run, with no atom moved and the spins started along c. All the others leave it out. A small change in an actinide's spin doesn't show that the coupling matters little.", "r²SCAN binds monovalent Cu in halides too weakly against divalent Cu and the metal, by 0.3 to 0.5 eV for each Cu atom in our tests against measurement. So it makes the real CuCl, CuBr and CuI unstable, and halides with less Cu too stable.", "A partly filled 5f shell has several states in r²SCAN, and a calculation can end in one that is up to 0.1 eV per atom above the lowest, with another gap and another ranking of the magnetic orders. In our tests against measurement, r²SCAN bound uranium's fluorides and chlorides too strongly, by 0.06 to 0.24 eV per atom, and most at its highest valences.", "The moments on uranium are the spins alone, without the orbital moment, which opposes the spin and is usually as large or larger. The real moments on uranium, and their order, may be quite different, or they may vanish.", "r²SCAN puts the filled 5f levels of uranium too high and the empty ones too low, which can close a gap.", "Without a U, r²SCAN+rVV10 can turn an insulating oxide or halide with moments into a metal.", "r²SCAN+rVV10 can give a metal moments that are too large, or that the real one lacks, and can choose the wrong order."], "caution": "Some of these results are doubtful; see the notes after them.", "structure": {"cell": {"a": 6.042, "b": 7.611, "c": 6.31, "beta": 94.19}, "sites": [["Ag", "2i", 0, 0.2209, 0], ["Cu", "1g", 0.5, 0, 0.5], ["U", "1h", 0.5, 0.5, 0.5], ["Cl", "2m", 0.2746, 0, 0.1944], ["Cl", "2n", 0.2422, 0.5, 0.1527], ["Cl", "4o", 0.2626, 0.2514, 0.6516]], "relaxed_in": "r²SCAN+rVV10", "starting_structure": "a calculated one from the Alexandria database"}, "values": {"magnetic_order": "antiferromagnetic", "kind_of_order_is_decided_in_this_method": true, "net_moment_μB_per_formula_unit": 0.0, "site_moments_μB": {"Cu": [0.38, -0.38], "U": [1.68, -1.68], "Cl1": [0.04, -0.04], "Cl3": [0.05, -0.05]}, "with_spin_orbit": {"sizes_of_spin_moments_μB": {"Cu": 0.35, "U": 1.51}}, "without_it_on_the_same_k_points": {"sizes_of_spin_moments_μB": {"Cu": 0.4, "U": 1.67}}, "list_of_orders": [{"order": "the ground state's order (spins opposed in all of the Cu–U pairs at 3.81 Å, all of the Cu–Cu pairs at 6.04 Å and none at 6.31 Å)", "energy_meV_per_magnetic_atom": -2.4}, {"order": "spins opposed in all of the Cu–U pairs at 3.81 Å, none of the Cu–Cu pairs at 6.04 Å and all at 6.31 Å", "energy_meV_per_magnetic_atom": -0.1}, {"order": "Cu opposed to U (spins opposed in all of the Cu–U pairs at 3.81 Å, none of the Cu–Cu pairs at 6.04 Å and none at 6.31 Å)", "energy_meV_per_magnetic_atom": 0}]}, "ground_state": {"method": "r²SCAN+rVV10", "program": "dft", "energy_above_hull_meV_per_atom": 47}, "notes_on_the_results": {"notes": ["By their coarse meshes of k-points, the list's energies can be several meV off.", "Spins are opposed in all of the U–U pairs at 6.04 Å and in none at 6.31 Å. The spins form alternating (100) layers, 6.0 Å apart.", "This is the lowest state found from 20 collinear starts. The list's distances and energies, per U, are from rougher runs with fewer k-points, on the structure relaxed from parallel spins. With the full k-points, and relaxed only where that promised a gain, this state lies 4.2 meV per U below the state that parallel spins led to. Relaxing this order promised next to no gain, so its structure is the one to which the parallel start relaxed. Some spins of a parallel start turned over by themselves, so there is no relaxed parallel state to compare with. The list leaves out further states, from +7.4 up.", "Spin–orbit coupling takes the ground state's density of states at the Fermi level from 0.20 to 0.29 per eV per atom."]}}